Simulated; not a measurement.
{"formula": "C16H13ClN2O3", "space_group": "Cc", "property": "Bader charges", "method": {"name": "r²SCAN+rVV10, with Bader's analysis of the density", "program": "our DFT code", "known_error": "In our tests on over 100 crystals, our DFT code's and VASP's mean charges of an element differed by 0.01 e in the median, and by about 0.3 e at most, in perchlorates, where our DFT code's match a calculation with all the electrons."}, "notes": ["Sites are numbered by element in the order of the structure's list, and are given only where an element's atoms differ by 0.05 e or more.", "A Bader charge is not an oxidation state: in a salt it's usually smaller, and in an alloy it also counts how the atoms share the space.", "Our own script averages the atoms' charges, and gives any maximum of the density on a bond between two like atoms of a non-metal or metalloid to those atoms.", "The remaining notes are on the crystal's structure and ground state.", "In a crystal of molecules, the gap in r²SCAN+rVV10 was typically 35 to 45% narrower than by G₀W₀ in our tests."], "values": {"mean_charges_e": {"C": 0.19, "H": 0.19, "O": -1.22, "N": -0.84, "Cl": -0.26}, "charges_of_unlike_sites_e": {"C1": 0.44, "C2": 0.01, "C3": 0.44, "C4": 0.01, "C5": 0.0, "C6": -0.04, "C7": -0.02, "C8": -0.02, "C9": 0.04, "C10": 0.01, "C11": 0.02, "C12": -0.02, "C13": -0.02, "C14": 0.01, "C15": 0.67, "C16": 1.51, "H1": 0.11, "H2": 0.1, "H3": 0.06, "H4": 0.07, "H5": 0.05, "H6": 0.07, "H7": 0.06, "H8": 0.06, "H9": 0.11, "H10": 0.08, "H11": 0.63, "H12": 0.62, "H13": 0.54, "O1": -1.15, "O2": -1.25, "O3": -1.24, "N1": -0.78, "N2": -0.9}, "mean_basin_volumes_Å3": {"C": 10.1, "H": 5.6, "O": 16.3, "N": 12.3, "Cl": 30.0}}, "structure": {"cell": {"a": 24.355, "b": 4.607, "c": 12.33, "beta": 99.74}, "sites": [["C", "4a", 0, 0.0107, 0], ["C", "4a", 0.0362, 0.1473, 0.4509], ["C", "4a", 0.0465, 0.2518, 0.6319], ["C", "4a", 0.065, 0.3798, 0.7329], ["C", "4a", 0.0678, 0.3179, 0.5357], ["C", "4a", 0.108, 0.4209, 0.236], ["C", "4a", 0.1113, 0.4811, 0.0416], ["C", "4a", 0.1311, 0.3539, 0.1423], ["C", "4a", 0.2505, 0.1389, 0.4167], ["C", "4a", 0.2561, 0.2241, 0.526], ["C", "4a", 0.2845, 0.2533, 0.3473], ["C", "4a", 0.2963, 0.4288, 0.5654], ["C", "4a", 0.3234, 0.4631, 0.3866], ["C", "4a", 0.3298, 0.4456, 0.9965], ["C", "4a", 0.3698, 0.2225, 0.04], ["C", "4a", 0.4605, 0.2696, 0.451], ["H", "4a", 0.0394, 0.1389, 0.3647], ["H", "4a", 0.0459, 0.3306, 0.8038], ["H", "4a", 0.1242, 0.3111, 0.3124], ["H", "4a", 0.1289, 0.4235, 0.9695], ["H", "4a", 0.1644, 0.1957, 0.1492], ["H", "4a", 0.2293, 0.1328, 0.579], ["H", "4a", 0.28, 0.1762, 0.2632], ["H", "4a", 0.3019, 0.5084, 0.1512], ["H", "4a", 0.3497, 0.4425, 0.8331], ["H", "4a", 0.3737, 0.1672, 0.1272], ["H", "4a", 0.4278, 0.1075, 0.7849], ["H", "4a", 0.436, 0.4372, 0.7662], ["H", "4a", 0.436, 0.1761, 0.6025], ["O", "4a", 0.0053, 0.0491, 0.6103], ["O", "4a", 0.4196, 0.2621, 0.73], ["O", "4a", 0.4538, 0.2282, 0.3498], ["N", "4a", 0.3982, 0.0933, 0.9754], ["N", "4a", 0.4342, 0.1161, 0.5202], ["Cl", "4a", 0.2007, 0.1164, 0.8645]], "relaxed_in": "r²SCAN+rVV10", "starting_structure": "a measured one from the Crystallography Open Database"}, "ground_state": {"method": "r²SCAN+rVV10", "program": "our DFT code", "energy_above_hull_meV_per_atom": 273, "magnetic_order": "none"}, "run_times": {"this_property": ["Our DFT code, r²SCAN+rVV10 single point with Bader charges (70 atoms, 60 k-points): 61 s on 16 vCPUs (Intel Xeon)."]}}